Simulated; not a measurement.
{"formula": "Rb3Co2Cl8", "space_group": "R-3m", "property": "magnetic ordering temperature, exchange couplings and magnons", "method": {"name": "r²SCAN linear response, with a classical Monte Carlo", "program": "The DFT code and UppASD 6.0.2", "known_error": "For each of ten metals of 3d elements in our tests, it gave too high an ordering temperature, by a factor of up to two, and for SrFeO₃ by four."}, "notes": ["These values belong to the calculated collinear order, which may well not be the real one, and another order would have others.", "The spins are turned slightly, with all the electrons free to relax, and the energy is mapped on E = −Σ J e·e over pairs of unit vectors, so a positive J favours parallel spins.", "The response is on a k-mesh of 120 points, with 272 empty bands and a smearing of 0.1 eV.", "The response leaves out the U with which the crystal was relaxed.", "The model leaves out anisotropy, which can hold a collinear order against a small gain.", "The Curie–Weiss temperature is much rougher than an ordering temperature, and can have the wrong sign where couplings compete.", "A coupling's neighbours are the number of such pairs that an atom of its first site has, on average.", "An element's sites are numbered as they come in the structure.", "The remaining notes are on the crystal's structure and ground state.", "r²SCAN+U+rVV10 can choose the wrong magnetic order, or give one to a crystal that really has none."], "caution": "Some of these results are doubtful; see the notes after them.", "structure": {"cell": {"a": 7.008, "c": 26.606}, "sites": [["Rb", "3a", 0, 0, 0], ["Rb", "6c", 0, 0, 0.2062], ["Co", "6c", 0, 0, 0.4082], ["Cl", "6c", 0, 0, 0.3249], ["Cl", "18h", 0.1627, 0.8373, 0.1043]], "relaxed_in": "r²SCAN+U+rVV10 (U = 2.3 eV on Co)", "starting_structure": "a calculated one from the Alexandria database"}, "values": {"neel_temperature_K": null, "mean_field_temperature_K": null, "curie_weiss_temperature_K": -0.77, "model_keeps_the_order": false, "magnon_bandwidth_meV": null, "mean_spins_with_what_they_induce_μB": {"Co": 3.48}, "chief_couplings": [{"pair": "Co–Co", "distance_Å": 4.89, "neighbours": 1, "spins": "parallel", "J_meV": 4.01}, {"pair": "Co–Co", "distance_Å": 5.68, "neighbours": 1, "spins": "parallel", "J_meV": 0.65}, {"pair": "Co–Co", "distance_Å": 5.68, "neighbours": 2, "spins": "opposed", "J_meV": 0.25}, {"pair": "Co–Co", "distance_Å": 7.01, "neighbours": 6, "spins": "67% opposed", "J_meV": -0.85}, {"pair": "Co–Co", "distance_Å": 8.54, "neighbours": 6, "spins": "67% opposed", "J_meV": {"from": -0.08, "to": 0.02}}]}, "ground_state": {"method": "r²SCAN+U+rVV10", "program": "dft", "energy_above_hull_meV_per_atom": 46, "magnetic_order": "antiferromagnetic", "kind_of_order_is_decided_in_this_method": false}, "notes_on_the_results": {"notes": ["An oxide or a halide without a gap is often a false metal, whose couplings can be far from the real crystal's.", "In this calculation it is a metal. The moments on Cl1 (0.12 μB) and Cl2 (0.12 μB) count as induced, and not as spins.", "All of one atom's couplings add up to: Co +5.91 meV. In such a sum each counts as positive where it favours this order. The model fades them out between 7 and 14 Å, and each sum is of the faded ones, though the chief couplings are given whole. Pairs that the crystal's symmetry relates have different couplings in this order, which no Heisenberg model on a rigid lattice would give. One cause may be that the order strains the cell, so that the pairs' lengths differ from those listed by up to 0.04 Å. The couplings are therefore averaged, and then add up to: Co +5.45 meV. In the model, parallel spins lie 2.8 meV per spin above this order, with the structure held.", "Cooled in UppASD, the model ends in a spiral or canted state, 0.60 meV per spin below this order. That gain is 18.2% of the cooled state's energy. In that state the Co–Co pairs at 7.01 Å that are parallel in this order have a mean cosine of −0.31, and the Co–Co pairs at 7.01 Å that are opposed in this order have a mean cosine of −0.59. That is for the averaged couplings. With those that were calculated, a small turn lowers this order's energy markedly, so a canted state or another order may lie lower.", "In a classical Monte Carlo (UppASD) the cooled state orders at 6.5 K, against 26 K in mean field. Since that state isn't the collinear order that was calculated, neither of its temperatures is given as a value. Couplings from small turns may not hold so far from the calculated order, so they suggest only that turning some spins would lower it. In two directions or three the order has next to no stiffness against a slow twist, since its couplings are weak there, or cancel. The Monte Carlo's figure then rests on what little holds the order together, and on the shape of the sample that was simulated, so it isn't given as a value. Whether and where the real crystal orders would also depend on quantum fluctuations and on the anisotropy, which is left out.", "The remaining notes are on the crystal's structure and ground state.", "The magnetic order is undecided, since the lowest states are too close to rank with confidence.", "In its magnetic order, a distortion strains the crystal by up to 0.7% and shifts atoms by up to 0.04 Å, which is averaged out in the structure that is given.", "The crystal comes out as a metal with its U, which suits insulators: a U favours moments, and an order of charges or orbitals that would open a gap can be missed."]}, "run_times": {"this_property": ["r²SCAN single point (26 atoms, 24 k-points, spin-polarised, light settings): 48 s on 16 vCPUs (Intel Xeon).", "r²SCAN single point with exchange couplings (26 atoms, 120 k-points, spin-polarised): 45 min on 32 vCPUs (Intel Xeon).", "UppASD, classical Heisenberg Monte Carlo temperature scan with the model's ground state (4 spins and 136 couplings per cell, supercells of some thousands of spins): 25 s on 16 vCPUs (AMD EPYC).", "Together these used 24 vCPU-hours."]}}